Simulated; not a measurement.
{"series": "A free film of tetragonal (P4₂/nmc) Hf0.5Zr0.5O2 with (101) faces, 6 layers of cations thick, at its crystal's own lattice, bare, doped with 1 × (2 La for Hf and 1 O vacancy) in the cell", "what_changes": "the cell, in which a larger one dilutes the dopants", "about": "These values are gathered from the members' own records, and the series may have further members that aren't given here. A pair of members is compared in the methods that have both. The methods disagree on it if two put it in opposite orders, each by more than any stated margin, and it's otherwise too close to tell if one is within that margin. Signs are counted likewise. A percentage is null where the mean size is within the margin. Agreement between methods doesn't show that they're right.", "quantities": [{"quantity": "the segregation energy from the second to the top layer, in eV for each atom of the first-named dopant", "methods_and_checks": ["Single points, in VASP unless another code is named, on r²SCAN+rVV10 structures that the learned potential PET-MAD searched, at 0 K with static nuclei. One-shot HSE06 is HSE06's energy and levels on r²SCAN+rVV10's orbitals, without self-consistency. Each member is in the lowest form that was found to keep its phase and its dopants' depth, and their sites in those needn't be alike. r²SCAN+rVV10's segregation energies, against 4 estimated from annealed surfaces (Y in ZrO2 and Al2O3, Ca in MgO and Mg in Al2O3): 143% off on average (our mark is 50%), and 3 are too large in size; 4 of 4 have the right sign. This missed our marks. Their trends across dopants, and the solution energies, are unchecked. A search with twice the effort, from another seed, found a lower form, by over 0.05 eV a cell, in 3 of 35 of the dopants' depths that keep their phase. The largest gain was 1.05 eV a cell, or 70% of their mean solution energy."], "members": [{"member": "1×1", "note": "The film leaves its phase with the dopants in the middle, so no value here counts from that. The undoped film may have such a lower form too, whether or not its own record has found one, so this doesn't show that the dopants cause it.", "r²SCAN+rVV10": -0.72, "r²SCAN": -0.69, "PBEsol": -0.614, "LDA": -0.667, "one-shot HSE06": -0.689}, {"member": "1×2", "note": "Its record lists doubts.", "r²SCAN+rVV10": -1.092, "r²SCAN": -1.055, "PBEsol": -0.957, "LDA": -1.025, "one-shot HSE06": -1.041}], "agreement": {"margin": 0.03, "all methods": {"on_each_member's_sign": {"agree": 2, "disagree": 0}, "on_each_pair's_order": {"agree": 1, "disagree": 0}}, "r²SCAN against r²SCAN+rVV10": {"on_each_member's_sign": {"agree": 2, "disagree": 0}, "on_each_pair's_order": {"agree": 1, "disagree": 0}, "mean_difference": 0.0335, "mean_absolute_difference_as_percent_of_the_mean_size": 3.7, "mean_absolute_difference_in_changes_between_members_as_percent_of_their_mean_size": 1.9}, "PBEsol against r²SCAN+rVV10": {"on_each_member's_sign": {"agree": 2, "disagree": 0}, "on_each_pair's_order": {"agree": 1, "disagree": 0}, "mean_difference": 0.121, "mean_absolute_difference_as_percent_of_the_mean_size": 13.3, "mean_absolute_difference_in_changes_between_members_as_percent_of_their_mean_size": 7.8}, "LDA against r²SCAN+rVV10": {"on_each_member's_sign": {"agree": 2, "disagree": 0}, "on_each_pair's_order": {"agree": 1, "disagree": 0}, "mean_difference": 0.06, "mean_absolute_difference_as_percent_of_the_mean_size": 6.6, "mean_absolute_difference_in_changes_between_members_as_percent_of_their_mean_size": 3.8}, "one-shot HSE06 against r²SCAN+rVV10": {"on_each_member's_sign": {"agree": 2, "disagree": 0}, "on_each_pair's_order": {"agree": 1, "disagree": 0}, "mean_difference": 0.041, "mean_absolute_difference_as_percent_of_the_mean_size": 4.5, "mean_absolute_difference_in_changes_between_members_as_percent_of_their_mean_size": 5.4}}}, {"quantity": "the solution energy in the top layer, against the dopants' and the host's own compounds, in eV for each atom of the first-named dopant", "methods_and_checks": ["Single points, in VASP unless another code is named, on r²SCAN+rVV10 structures that the learned potential PET-MAD searched, at 0 K with static nuclei. One-shot HSE06 is HSE06's energy and levels on r²SCAN+rVV10's orbitals, without self-consistency. Each member is in the lowest form that was found to keep its phase and its dopants' depth, and their sites in those needn't be alike. r²SCAN+rVV10's segregation energies, against 4 estimated from annealed surfaces (Y in ZrO2 and Al2O3, Ca in MgO and Mg in Al2O3): 143% off on average (our mark is 50%), and 3 are too large in size; 4 of 4 have the right sign. This missed our marks. Their trends across dopants, and the solution energies, are unchecked. A search with twice the effort, from another seed, found a lower form, by over 0.05 eV a cell, in 3 of 35 of the dopants' depths that keep their phase. The largest gain was 1.05 eV a cell, or 70% of their mean solution energy."], "members": [{"member": "1×1", "note": "The film leaves its phase with the dopants in the middle, so no value here counts from that. The undoped film may have such a lower form too, whether or not its own record has found one, so this doesn't show that the dopants cause it.", "r²SCAN+rVV10": -1.101, "r²SCAN": -1.107, "PBEsol": -1.106, "LDA": -1.195, "one-shot HSE06": -1.194}, {"member": "1×2", "note": "Its record lists doubts.", "r²SCAN+rVV10": -1.516, "r²SCAN": -1.531, "PBEsol": -1.481, "LDA": -1.509, "one-shot HSE06": -1.579}], "agreement": {"margin": 0.03, "all methods": {"on_each_member's_sign": {"agree": 2, "disagree": 0}, "on_each_pair's_order": {"agree": 1, "disagree": 0}}, "r²SCAN against r²SCAN+rVV10": {"on_each_member's_sign": {"agree": 2, "disagree": 0}, "on_each_pair's_order": {"agree": 1, "disagree": 0}, "mean_difference": -0.0105, "mean_absolute_difference_as_percent_of_the_mean_size": 0.8, "mean_absolute_difference_in_changes_between_members_as_percent_of_their_mean_size": 2.2}, "PBEsol against r²SCAN+rVV10": {"on_each_member's_sign": {"agree": 2, "disagree": 0}, "on_each_pair's_order": {"agree": 1, "disagree": 0}, "mean_difference": 0.015, "mean_absolute_difference_as_percent_of_the_mean_size": 1.5, "mean_absolute_difference_in_changes_between_members_as_percent_of_their_mean_size": 9.6}, "LDA against r²SCAN+rVV10": {"on_each_member's_sign": {"agree": 2, "disagree": 0}, "on_each_pair's_order": {"agree": 1, "disagree": 0}, "mean_difference": -0.0435, "mean_absolute_difference_as_percent_of_the_mean_size": 3.9, "mean_absolute_difference_in_changes_between_members_as_percent_of_their_mean_size": 24.3}, "one-shot HSE06 against r²SCAN+rVV10": {"on_each_member's_sign": {"agree": 2, "disagree": 0}, "on_each_pair's_order": {"agree": 1, "disagree": 0}, "mean_difference": -0.078, "mean_absolute_difference_as_percent_of_the_mean_size": 6.0, "mean_absolute_difference_in_changes_between_members_as_percent_of_their_mean_size": 7.2}}}, {"quantity": "the change in the top's vacuum level over the bottom's, with the dopants in the top layer, in eV", "methods_and_checks": ["Single points, in VASP unless another code is named, on r²SCAN+rVV10 structures that the learned potential PET-MAD searched, at 0 K with static nuclei. One-shot HSE06 is HSE06's energy and levels on r²SCAN+rVV10's orbitals, without self-consistency. Each member is in the lowest form that was found to keep its phase and its dopants' depth, and their sites in those needn't be alike. It hasn't been checked against measurements. A search with twice the effort, from another seed, found a lower form, by over 0.05 eV a cell, in 3 of 35 of the dopants' depths that keep their phase. The largest gain was 1.05 eV a cell, or 70% of their mean solution energy. A doped film often has several nearly tied forms, and which is lowest can change the vacuum's step by 1 eV, or as much as its whole size."], "members": [{"member": "1×1", "note": "The film leaves its phase with the dopants in the middle, so no value here counts from that. The undoped film may have such a lower form too, whether or not its own record has found one, so this doesn't show that the dopants cause it.", "r²SCAN+rVV10": -0.44, "r²SCAN": -0.44, "PBEsol": -0.44, "LDA": -0.46}, {"member": "1×2", "note": "Its record lists doubts.", "r²SCAN+rVV10": -0.67, "r²SCAN": -0.67, "PBEsol": -0.64, "LDA": -0.65}], "agreement": {"margin": 0.05, "all methods": {"on_each_member's_sign": {"agree": 2, "disagree": 0}, "on_each_pair's_order": {"agree": 1, "disagree": 0}}, "r²SCAN against r²SCAN+rVV10": {"on_each_member's_sign": {"agree": 2, "disagree": 0}, "on_each_pair's_order": {"agree": 1, "disagree": 0}, "mean_difference": 0.0, "mean_absolute_difference_as_percent_of_the_mean_size": 0.0, "mean_absolute_difference_in_changes_between_members_as_percent_of_their_mean_size": 0.0}, "PBEsol against r²SCAN+rVV10": {"on_each_member's_sign": {"agree": 2, "disagree": 0}, "on_each_pair's_order": {"agree": 1, "disagree": 0}, "mean_difference": 0.015, "mean_absolute_difference_as_percent_of_the_mean_size": 2.7, "mean_absolute_difference_in_changes_between_members_as_percent_of_their_mean_size": 13.0}, "LDA against r²SCAN+rVV10": {"on_each_member's_sign": {"agree": 2, "disagree": 0}, "on_each_pair's_order": {"agree": 1, "disagree": 0}, "mean_difference": 0.0, "mean_absolute_difference_as_percent_of_the_mean_size": 3.6, "mean_absolute_difference_in_changes_between_members_as_percent_of_their_mean_size": 17.4}}}]}